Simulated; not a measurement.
{"formula": "ScZrFeNi", "space_group": "P4mm", "property": "magnetic moments under pressure", "method": {"name": "r²SCAN, from cells of slightly less and more volume with the shape and atoms relaxed, at 0 K", "program": "dft", "known_error": "In our tests of r²SCAN on three strongly magnetic metals, the net moment's fall with pressure was within 12% of the measured one in two of them, but three times too small in YFe₂, and in 29 crystals whose d ln m/d ln V was 1 or more, another meta-GGA found no magnetic order in half, and typically differed by a factor of two in the rest."}, "notes": ["The remaining notes are on the crystal's structure and ground state.", "r²SCAN puts the magnetic metals Cr, Fe and Co too low in energy beside many of their compounds, so one that has been made can seem unstable, most of all where that element is among its competing phases.", "r²SCAN can give a metal moments that are too large, or that the real one lacks, and can choose the wrong order."], "values": {"log_moment_slope_with_log_volume": 4.08, "hydrostatic_bulk_modulus_GPa": 107}, "structure": {"cell": {"a": 3.186, "c": 6.314}, "sites": [["Sc", "1a", 0, 0, 0], ["Zr", "1a", 0, 0, 0.4904], ["Fe", "1b", 0.5, 0.5, 0.2576], ["Ni", "1b", 0.5, 0.5, 0.7421]], "relaxed_in": "r²SCAN", "starting_structure": "a calculated one from the Alexandria database"}, "ground_state": {"method": "r²SCAN", "program": "dft", "energy_above_hull_meV_per_atom": 117, "magnetic_order": "ferromagnetic"}, "notes_on_the_results": {"notes": ["With 2% less and more volume (steps of 0.02 in ln V), and the shape and atoms relaxed, in the same magnetic order, the pressure changes by +2.32 and −1.98 GPa, which is a bulk modulus of 107 GPa. Each 1% of volume changes a by 0.30% and c by 0.41%.", "The integral of the spin density's size, which is 0.67 μB per atom, changes by −7.19% when squeezed and by +9.12% when stretched, so d ln m/d ln V is 4.08. The net moment changes by −0.051 and +0.084 μB per formula unit."]}, "run_times": {"this_property": ["r²SCAN relaxation in a fixed cell, 5 runs (4 atoms, 3,150 k-points, spin-polarised): from 22 s (2 steps) to 39 s (3 steps) on 16 vCPUs (AMD EPYC), summing to 2.6 min."]}}